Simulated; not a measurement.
{"property": "migration barrier of a dopant or an impurity", "host": "Ni", "host_structure": "fcc", "guest": "Ga", "defect": "Ga on a site of Ni, paired with a vacancy of Ni", "definition": "The highest point of the lowest path that was found on which the guest can travel without end in at least one direction, counted from the defect's lowest form (a form is a relaxed local minimum). As for diffusion in equilibrium, the path needn't pass through that form, though a guest that starts there has to get out of it first. Only paths on which the vacancy stays within 3.5 Å of the guest's site count, so the path has any way that the vacancy needs round the guest as well as their exchange. It leaves out the energy to form the vacancy.", "method": "Plane-wave PAW DFT in our DFT code, on the host's r²SCAN lattice, with the supercell fixed and all atoms free. Forms were relaxed from many starts and joined by climbing-image elastic bands, in r²SCAN at 420 eV, in 108 sites with 2×2×2 k-points. In all it took 13 relaxations and 9 bands in r²SCAN. r²SCAN's barrier is from single points on the deciding structures, at 520 eV with 5×5×5 k-points. The moments were free, from one start in which none was reversed. There is no zero-point, thermal, spin–orbit or added dispersion term.", "known_errors": "r²SCAN missed 10 measured activation energies of solutes in Cu and Al by 0.23 eV on average (at worst 0.56 too low). No other host was checked. The search can miss a lower form or path. A second one, with other random starts and twice the effort, moved 3 of 97 barriers by over 0.1 eV. VASP, on the same structures, came within 0.02 eV of 18 r²SCAN barriers of closed-shell defects in hosts with a gap, on average, and 0.11 at worst.", "migration_barrier_eV": {"r2SCAN": 1.32}, "r2SCAN_barrier_is_for_travel": "in all three dimensions", "highest_hop_in_which_the_guest_moves": {"top_over_the_lowest_form_eV": {"r2SCAN": 0.72}, "top_over_its_own_lower_end_in_r2SCAN_as_relaxed_eV": 0.71}, "diffusion_by_thermal_vacancies": {"about": "The activation energy is the formation energy, less the binding (positive if they attract), plus the migration barrier, all in r²SCAN.", "r2SCAN_vacancy_formation_eV": 1.52, "r2SCAN_binding_of_the_lowest_pair_eV": 0.15, "r2SCAN_activation_energy_eV": 2.69}, "directions": {"about": "These are r²SCAN's as relaxed, and those by extent count from form A. Directions and planes are in the conventional cell, and stand for their equivalents, which together may span more dimensions than one path does. All but the lowest had a lighter search, and so are upper bounds.", "r2SCAN_barriers_by_extent_of_travel_eV": {"in all three dimensions": 1.27}}, "path": {"about": "Structures and energies here are r²SCAN's as relaxed, before the final single points, and energies count from form A. A letter stands for all of a form's copies by symmetry, and a hop may be taken either way. Up to five of the lowest forms are listed, with those on the path. Other atoms than those named may lie well off their sites.", "forms": {"A": {"r2SCAN_energy_eV": 0.0, "is": "Ga on a site of Ni, with a site of Ni empty 2.5 Å from its own. Nearest to the guest are 11 Ni at 2.44 to 2.56 Å."}, "B": {"r2SCAN_energy_eV": 0.19, "is": "Ga on a site of Ni, with a site of Ni empty 3.5 Å from its own. Nearest to the guest are 12 Ni at 2.47 to 2.49 Å."}}, "hops": [{"hop": 1, "between": ["A", "B"], "largest_moves": "Ni by 2.4 Å", "r2SCAN_energies_along_it_eV": [0.0, 0.28, 1.02, 1.27, 0.98, 0.43, 0.19], "is_the_highest": true}, {"hop": 2, "between": ["A", "A"], "largest_moves": "Ga by 2.3 Å", "r2SCAN_energies_along_it_eV": [0.0, 0.17, 0.57, 0.71, 0.54, 0.19, 0.0]}], "a_sequence_of_hops_that_repeats": [1, 1, 2], "at_the_highest_saddle": "Nearest to the guest are 12 Ni at 2.43 to 2.65 Å."}, "r2SCAN_as_relaxed_by_sites_in_the_supercell_eV": {"108": 1.27}, "structures": {"about": "The cells are the host's r²SCAN ones. The atoms are those within 4.5 Å of the guest, in Å from it, as r²SCAN relaxed them. The saddle needn't lie beside the lowest form.", "space_group": "Fm-3m (225)", "conventional_cell_ang": [[3.478, 0.0, 0.0], [0.0, 3.478, 0.0], [0.0, 0.0, 3.478]], "supercell_ang": [[0.0, -10.433, 0.0], [-10.433, 0.0, 0.0], [0.0, 0.0, -10.433]], "lowest_form": ["Ga 0.00 0.00 0.00", "Ni -1.69 -0.05 -1.75", "Ni 0.05 1.69 -1.75", "Ni -1.69 -0.05 1.75", "Ni 0.05 1.69 1.75", "Ni -1.69 -1.80 0.00", "Ni 1.80 1.69 0.00", "Ni 1.81 -0.06 -1.75", "Ni 0.06 -1.81 -1.75", "Ni 0.06 -1.81 1.75", "Ni 1.81 -0.06 1.75", "Ni 1.81 -1.81 0.00", "Ni 0.05 3.39 0.00", "Ni -3.39 -0.05 0.00", "Ni 0.06 -0.06 -3.48", "Ni 0.06 -0.06 3.48", "Ni 3.54 -0.06 0.00", "Ni 0.06 -3.54 0.00", "Ni -3.39 1.67 -1.72", "Ni -3.39 1.67 1.72", "Ni -1.67 3.39 -1.72", "Ni -1.67 3.39 1.72", "Ni -1.68 1.68 -3.47", "Ni -1.68 1.68 3.47", "Ni -3.41 -1.80 -1.74", "Ni 1.80 3.41 -1.74", "Ni 1.80 3.41 1.74", "Ni -3.41 -1.80 1.74", "Ni -1.67 -1.81 -3.48", "Ni 1.81 1.68 -3.48", "Ni -1.68 -1.81 3.48", "Ni 1.81 1.68 3.48", "Ni -1.67 -3.55 -1.74", "Ni 3.55 1.67 -1.74", "Ni -1.67 -3.55 1.74", "Ni 3.55 1.67 1.74", "Ni 1.81 -1.81 -3.48", "Ni 1.80 -1.80 3.48", "Ni 3.55 -1.80 -1.74", "Ni 1.81 -3.54 1.74", "Ni 1.80 -3.55 -1.74", "Ni 3.54 -1.80 1.74"], "highest_saddle": ["Ga 0.00 0.00 0.00", "Ni -1.72 -1.72 0.00", "Ni 0.06 1.68 -1.76", "Ni 0.06 1.68 1.76", "Ni 1.82 1.69 0.00", "Ni -1.64 -0.08 -1.89", "Ni -1.64 -0.08 1.89", "Ni 0.08 -1.81 -1.75", "Ni 0.08 -1.81 1.75", "Ni 1.83 -0.06 -1.74", "Ni 1.83 -0.06 1.74", "Ni 1.83 -1.81 0.00", "Ni -2.51 0.87 0.00", "Ni 0.06 3.38 0.00", "Ni 0.11 -0.07 -3.51", "Ni 0.11 -0.07 3.51", "Ni 0.08 -3.53 0.00", "Ni 3.59 -0.06 0.00", "Ni -1.66 3.39 -1.73", "Ni -1.66 3.39 1.73", "Ni -3.39 -1.78 -1.73", "Ni -3.39 -1.78 1.73", "Ni -1.64 1.69 -3.51", "Ni -1.64 1.69 3.51", "Ni 1.82 3.41 -1.73", "Ni 1.82 3.41 1.73", "Ni -1.66 -3.53 -1.72", "Ni -1.66 -3.53 1.72", "Ni -3.43 1.70 -1.88", "Ni -3.43 1.70 1.88", "Ni 1.83 1.68 -3.47", "Ni 1.83 1.68 3.47", "Ni -1.65 -1.83 -3.50", "Ni -1.65 -1.83 3.50", "Ni 3.58 1.67 -1.72", "Ni 3.58 1.67 1.72", "Ni 1.83 -1.81 -3.47", "Ni 1.83 -1.81 3.47", "Ni 1.82 -3.54 -1.73", "Ni 1.82 -3.54 1.74", "Ni 3.57 -1.80 -1.73", "Ni 3.57 -1.80 1.73"]}, "warnings_in_any_run_including_those_set_aside": {"cutoff_below_recommended": "The cutoff of 420 eV is below the recommended 500 eV.", "neb_electronic_states": "The barrier may be based on energies from two different electronic states."}, "run_times": ["a stretch of the search, which is many r²SCAN relaxations and elastic bands, in our DFT code, 2 runs (107 atoms): 1,131 to 6,605 s each on 32 vCPUs (AMD EPYC).", "r²SCAN single point, at the higher cutoff and on the finer mesh, in our DFT code, 5 runs (107 atoms): 171 to 202 s each on 16 vCPUs (AMD EPYC).", "r²SCAN single point, at the higher cutoff and on the finer mesh, in our DFT code, 10 runs (107 atoms): 740 to 1,848 s each on 32 vCPUs (AMD EPYC, Intel Xeon).", "r²SCAN relaxation and single point of a cell without the pair, in our DFT code, 3 runs (107 to 108 atoms): 285 to 460 s each on 16 vCPUs (AMD EPYC).", "r²SCAN relaxation and single point of a cell without the pair, in our DFT code, 6 runs (107 to 108 atoms): 862 to 1,675 s each on 32 vCPUs (AMD EPYC, Intel Xeon)."]}